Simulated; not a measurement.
{"formula": "TbNiGa", "space_group": "Pnma", "property": "optical response and colour of a metal", "method": {"name": "r²SCAN", "program": "our DFT code", "known_error": "In our tests on 21 metals, its reflectance near 633 nm missed the measured one by 4 percentage points in the median, but by 19 to 28 in copper, TiN and AuAl₂, and in an earlier test by 38 in VN."}, "notes": ["The spectrum is that of independent particles, without local fields or spin–orbit coupling. The free electrons' damping isn't calculated, but taken as 0.1 eV. The transitions between bands are smeared by 0.1 eV, and their lifetimes, which would smooth peaks and dips, are left out.", "A reflectance is a flat surface's at normal incidence, and the colour is that of its mirror reflection in daylight. They and ε are means over polarisations. The film is free-standing and has that mean ε, and the sunlight is AM1.5G. The sphere is far smaller than the wavelength, and a value for a range is a mean over photon energy.", "The 4f electrons of Tb are held in the core, so every transition from or to them is missing.", "The lowest plasmon is taken as the first energy at which ε₁ rises through zero with an ε₂ under 2, or under 5 if that zero is sharp. The strongest peak of energy loss can lie far higher. Over 8 eV ε₁ often grazes zero, so the plasmon can be many eV wide, and another zero could have counted. Its energy hasn't been tested against measurement.", "The remaining notes are on the crystal's structure and ground state.", "Tb is calculated as trivalent, with its 4f electrons held in the core, so their moment and levels are left out. Its PAW file is pslibrary's, regenerated with an added f projector that was set by agreement with VASP."], "caution": "The crystal's structure or ground state is in some doubt; see the notes after the results.", "structure": {"cell": {"a": 6.873, "b": 4.297, "c": 7.222}, "sites": [["Tb", "4c", 0.0205, 0.25, 0.1959], ["Ni", "4c", 0.2952, 0.25, 0.9081], ["Ga", "4c", 0.1765, 0.25, 0.5805]], "relaxed_in": "r²SCAN", "starting_structure": "a calculated one from the Materials Project"}, "values": {"unscreened_plasma_energy_of_free_electrons_eV": 3.43, "least_unscreened_plasma_energy_over_polarisations_eV": 2.85, "polarisation_of_plasmon_and_onset": "along b", "lowest_plasmon_eV": 14.28, "interband_onset_eV": null, "reflectance_percent": {"450 nm": 46, "550 nm": 54, "633 nm": 56, "650 nm": 56}, "permittivity_at_633_nm": {"ε1": -1.4, "ε2": 20}, "interband_ε2": {"0.5 eV": 83, "0.75 eV": 62, "1 eV": 42, "1.25 eV": 23, "1.5 eV": 19, "2 eV": 19, "3 eV": 12, "5 eV": 7.2}, "plasmonic_quality_−ε1/ε2_at_633_nm": 0.07, "colour_CIELAB": {"L*": 78, "a*": 1, "b*": 7, "C*": 7}, "sunlight_absorbed_by_an_opaque_piece_percent": 41, "daylight_through_a_10_nm_film_percent": 27, "width_of_hyperbolic_range_eV": 0.0, "absorption_of_a_small_sphere_in_water_um2_per_um3": {"400 to 700 nm": 18, "700 to 1350 nm": 5.9}, "mean_interband_ε2_from_800_to_2500_nm": 43}, "ground_state": {"method": "r²SCAN", "program": "our DFT code", "energy_above_hull_meV_per_atom": 0, "magnetic_order_without_4f_moments": "none"}, "notes_on_the_results": {"notes": ["The free electrons' plasma energy is 3.43 eV (3.5 along a, 3.9 along b and 2.8 along c). The plasmon is given for light polarised along b, where the crystal conducts best. That polarisation's ε₁ first rises through zero at 2.40 eV, but with an ε₂ of 8.6 that is too damped to count as a plasmon. The lowest zero that is sharp, or has little loss, is the plasmon at 14.28 eV.", "For light polarised along b, the ε₂ of the transitions between bands is already over 1 at 0.3 eV, the lowest energy that is looked at, so no onset is given. A clear window, in which it stays under 1 just above the plasmon, is looked for only where the plasmon lies under 5 eV.", "At 633 nm, by axis, ε is −4.8 + 18i along a, −4.4 + 13i along b and 5.0 + 27i along c. Depending on the polarisation, it reflects 58% along a, 55% along b and 56% along c, a contrast of 3 points.", "The absorption of a small sphere of it in water has no strong, clear peak between 0.5 and 5 eV, but rises to 66 μm² per μm³ by 5 eV. The sphere's plasmon needs ε₁ near −3.5 and a small ε₂.", "From 4.16 eV to 5.26 eV, ε₁ is negative for one polarisation and positive for another, and that is the widest of several such stretches. But to count as hyperbolic it has to be larger in size than ε₂ in both, and no such range is 0.05 eV wide. Within that stretch it comes nearest at 4.60 eV, where ε is −1.8 + 7.6i along a, 1.4 + 7.7i along b and −1.9 + 8.5i along c.", "The remaining notes are on the crystal's structure and ground state.", "Learned potentials relaxed some other structures of this formula and put them higher, and DFT didn't calculate them, so one may still be lower."]}, "run_times": {"this_property": ["Our DFT code, r²SCAN single point with independent-particle optics (12 atoms, 300 k-points, 103 empty bands): 49 min on 4 vCPUs (AMD EPYC)."]}}